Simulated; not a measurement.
{"formula": "PtAu2Sn8", "space_group": "C2/m", "property": "electric field gradients and quadrupole couplings", "method": {"name": "r²SCAN", "program": "dft", "known_error": "These runs use's own PAW data, which differ from the ground state's."}, "notes": ["The gradients are for atoms at rest. Vzz is the tensor's principal value of largest size. A coupling is the size of eQVzz/h, for the isotope's tabulated quadrupole moment Q (Stone, IAEA, INDC(NDS)-0833, 2021). A site's number counts its element's sites in the structure's order.", "Spin–orbit coupling is left out, which can move the gradients at and beside Pt, Au and Sn. In our tests it moved some heavy elements' by next to nothing, and Bi's in Bi₂Se₃ by over half.", "We haven't compared a gradient at Pt with measurement, so the known error doesn't cover it.", "The remaining notes are on the crystal's structure and ground state.", "r²SCAN puts grey tin, the reference for Sn, about 0.1 eV per atom too far below white tin, the metal (against the real difference in Mehl et al., arXiv:2010.07168). So a metal's formation energy can be about 0.1 eV too high for each Sn atom, as our fit to measured intermetallics also finds, with a wide scatter. That changes its energy above the hull only where elemental Sn is a competing phase."], "caution": "Some of these results are doubtful; see the notes after them.", "structure": {"cell": {"a": 26.31, "b": 3.731, "c": 5.669, "beta": 94.86}, "sites": [["Pt", "2a", 0, 0, 0], ["Au", "4i", 0.3694, 0, 0.4443], ["Sn", "4i", 0.0931, 0, 0.2245], ["Sn", "4i", 0.1736, 0, 0.8839], ["Sn", "4i", 0.2786, 0, 0.6805], ["Sn", "4i", 0.4658, 0, 0.2844]], "relaxed_in": "r²SCAN", "starting_structure": "a calculated one from the Alexandria database"}, "values": {"sites": {"Pt": {"Vzz_1e21_V_per_m2": 16.5, "asymmetry": 0.04}, "Au": {"Vzz_1e21_V_per_m2": 12.7, "asymmetry": 0.45, "Vzz_axis": "along b", "isotope": "197Au", "quadrupole_coupling_size_MHz": 167, "highest_NQR_line_MHz": 86.5}, "Sn1": {"Vzz_1e21_V_per_m2": -16.7, "asymmetry": 0.51}, "Sn2": {"Vzz_1e21_V_per_m2": 7.81, "asymmetry": 0.68}, "Sn3": {"Vzz_1e21_V_per_m2": 10.9, "asymmetry": 0.47}, "Sn4": {"Vzz_1e21_V_per_m2": -7.75, "asymmetry": 0.21}}}, "ground_state": {"method": "r²SCAN", "program": "dft", "energy_above_hull_meV_per_atom": 62, "magnetic_order": "none"}, "notes_on_the_results": {"notes": ["By Löwdin's projections in the DFT code, Au's d orbitals hold 9.57 electrons, and dxy + dx²−y² − (dxz + dyz)/2 − dz² is −0.02, with z along the axis of Vzz. These counts move charge from anions to cations, so they compare only between sites with like neighbours, and to about 0.03 electron. A positive imbalance makes Vzz more positive, but uneven p orbitals, which aren't counted, often outweigh it.", "The gradient at Pt is what is left of large parts that cancel.", "The gradient at Au is less sure than the known error says. Those of linear gold(I) were 11 to 38% too small, and those of square-planar gold(III) up to 1.9 mm/s off, most of all where the measured one is near zero.", "At Pt, Sn1, Sn2, Sn3 and Sn4, a coarser mesh of k-points may change the gradient by up to a quarter, or by 0.04 × 10²¹ V/m² where it is small."]}, "run_times": {"this_property": ["r²SCAN single point with electric field gradients (11 atoms, 720 k-points): 25 s on 16 vCPUs (Intel Xeon).", "r²SCAN single point with electric field gradients on a coarser k-mesh as a check (11 atoms, 405 k-points): 65 s on 4 vCPUs (Intel Xeon).", "r²SCAN single point (11 atoms, 405 k-points): 21 s on 16 vCPUs (AMD EPYC).", "Together these used 17 vCPU-minutes."]}}